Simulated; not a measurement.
{"formula": "ScMn2Ge2", "space_group": "I4/mmm", "property": "magnetic moments under pressure", "method": {"name": "r²SCAN, from cells of slightly less and more volume with the shape and atoms relaxed, at 0 K", "program": "dft", "known_error": "In our tests of r²SCAN on three strongly magnetic metals, the net moment's fall with pressure was within 12% of the measured one in two of them, but three times too small in YFe₂, and in 29 crystals whose d ln m/d ln V was 1 or more, another meta-GGA found no magnetic order in half, and typically differed by a factor of two in the rest."}, "notes": ["r²SCAN can give V, Cr or Mn moments that are too large, or that the real metal lacks, and may then make it far too soft. In one test, on ten metals in which a third or more of the atoms were of those elements and had at least 1 μB, three bulk moduli were 24 to 43% below the measured ones, and the rest within 18%.", "The remaining notes are on the crystal's structure and ground state.", "r²SCAN can give a metal moments that are too large, or that the real one lacks, and can choose the wrong order.", "r²SCAN's large moments on Mn made several metals' volumes over 5% too large in our tests."], "caution": "The crystal's structure or ground state is in some doubt; see the notes after the results.", "structure": {"cell": {"a": 3.897, "c": 10.931}, "sites": [["Sc", "2a", 0, 0, 0], ["Mn", "4d", 0, 0.5, 0.25], ["Ge", "4e", 0, 0, 0.3897]], "relaxed_in": "r²SCAN", "starting_structure": "a calculated one from the Alexandria database"}, "values": {"log_moment_slope_with_log_volume": 1.17, "hydrostatic_bulk_modulus_GPa": 78.7}, "ground_state": {"method": "r²SCAN", "program": "dft", "energy_above_hull_meV_per_atom": 40, "magnetic_order": "antiferromagnetic"}, "notes_on_the_results": {"notes": ["With 2% less and more volume (steps of 0.02 in ln V), and the shape and atoms relaxed, in the same magnetic order, the pressure changes by +1.64 and −1.51 GPa, which is a bulk modulus of 78.7 GPa. Each 1% of volume changes a by 0.41% and c by 0.19%.", "The integral of the spin density's size, which is 1.52 μB per atom, changes by −2.40% when squeezed and by +2.28% when stretched, so d ln m/d ln V is 1.17.", "The remaining notes are on the crystal's structure and ground state.", "In its magnetic order, a distortion strains the crystal by up to 0.9% and shifts atoms by up to 0.03 Å, which is averaged out in the structure that is given."]}, "run_times": {"this_property": ["r²SCAN relaxation in a fixed cell, 9 runs (10 atoms, 600 k-points, spin-polarised): from 13 s (1 step) to 33 s (4 steps) on 16 vCPUs (AMD EPYC), summing to 3.8 min."]}}